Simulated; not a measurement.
{"material": "amorphous C₈₇Si₁₃ at 2.478 g/cm³", "family": "covalent amorphous films", "design": {"base": "C", "second": "Si", "second_percent": 13, "third": null, "third_percent": 0, "fourth": null, "fourth_percent": 0, "packing": 80}, "nominal_atomic_percent": {"C": 87.0, "Si": 13.0}, "method": "One cell of this glass, which learned potentials quenched from the melt and DFT then relaxed. One cell's values scatter about the glass's. Springs hindered gas molecules from forming while it was hot, and where there is Si they also hinder any O from bonding to C or H. The density is an input. So fast a quench leaves far more dangling bonds than a real film has, and the composition may really crystallise or unmix. VASP then calculated the cells in r²SCAN+rVV10 at one k-point, without spin. A cell counts as relaxed if no force is over 0.15 eV/Å. A learned potential proposes how the ions follow a strain or a field, and directions in which it slides are pinned. That can leave one cell's modulus a fifth too high. The moduli are Voigt's averages, an upper bound. Neighbours are counted within 0.4 Å of the sum of their covalent radii but not across four-membered rings, and their means are over the atoms other than hydrogen. The mean bond length averages each kind of bond's median, and leaves out bonds to hydrogen. The formation energy is from the elements' crystals and molecules, whose runs had their own cutoff and k-meshes, with no correction. The electrons' responses are plain r²SCAN's. The spectrum is of independent electrons on a finer mesh, with the empty bands raised by HSE06's shift. The index is at 633 nm, from ε∞ in a finite field, with that spectrum's dispersion. A defect's absorption can pull a cell's index below √ε∞.", "check_against_measurements": {"summary": "Against measurements on deposited films, at their measured densities, this method's mean error, and its root-mean-square error in a change, were: Young's modulus 15% high and 31% (9 cases, and 4 with no value); index 31% high and 76% (10 cases, and 7 with no value); dielectric constant κ 4% low and 23% (13 cases, and 1 with no value). Over amorphous materials of all sorts, they were 1% high and 2% for 50 bond lengths, and 1% high and 13% for 53 coordination numbers. The index did no better than predicting no change. No formation energy or thermal conductivity was compared.", "properties": {"Young's modulus": {"bar": "missed, with an error in a change of 31%, against a bar of 22% and 143% for predicting no change", "least_change_taken_as_resolved": "37%"}, "dielectric constant κ": {"bar": "missed, with an error in a change of 23%, against a bar of 15% and 40% for predicting no change", "least_change_taken_as_resolved": "27%"}, "mean bond length": {"bar": "missed, with an error in a change of 2.7% among films, against a bar of 2% and 22% for predicting no change", "least_change_taken_as_resolved": "4%"}, "mean coordination number": {"bar": "missed, with an error in a change of 13% (15% among films), against a bar of 10% and 69% for predicting no change", "least_change_taken_as_resolved": "17%"}}, "failed": {"refractive index": "an error in a change of 76%, against a bar of 3.5% and 18% for predicting no change"}}, "atoms_in_the_cell": {"C": 87, "Si": 13}, "density_g_per_cm3": 2.478, "youngs_modulus_gpa": 255.66, "mean_coordination": 3.36, "mean_bond_length_angstrom": 1.603, "formation_energy_ev_per_atom": 0.592, "pressure_gpa": -0.056, "bulk_modulus_gpa": 177.634, "shear_modulus_gpa": 101.442, "hse06_gap_between_levels_at_gamma_ev": 0.284, "failures": ["It gave no response to a field. The electrons didn't reach self-consistency."], "structure_from_the_learned_potential": {"cubic_cell_side_angstrom": 9.813, "positions_angstrom": {"C": [[4.639, 8.649, 0.533], [6.669, 1.942, 1.326], [7.571, 0.889, 8.623], [9.776, 3.086, 8.327], [2.979, 0.133, 8.909], [6.189, 5.093, 6.292], [2.683, 7.564, 1.399], [4.859, 6.094, 0.218], [6.975, 0.484, 6.003], [8.753, 9.115, 3.841], [5.331, 1.608, 4.572], [4.164, 7.987, 7.833], [8.633, 3.139, 4.876], [8.522, 4.791, 1.92], [1.733, 2.27, 7.175], [7.416, 2.886, 5.467], [1.655, 7.15, 2.24], [7.38, 3.991, 2.33], [6.675, 8.394, 2.81], [0.033, 5.0, 2.688], [5.631, 5.398, 4.997], [6.498, 6.124, 4.224], [7.513, 2.532, 2.282], [1.489, 5.296, 8.419], [5.807, 5.114, 0.103], [3.374, 3.897, 5.012], [7.672, 6.985, 4.472], [6.601, 1.621, 5.248], [4.723, 9.529, 5.913], [8.423, 1.692, 2.951], [6.045, 9.267, 6.245], [6.959, 3.941, 6.48], [3.597, 8.522, 9.183], [8.239, 0.31, 2.853], [7.468, 2.219, 8.965], [2.053, 9.306, 3.418], [7.29, 8.31, 8.939], [9.728, 6.326, 0.738], [7.079, 9.625, 2.244], [9.159, 6.787, 4.324], [6.457, 6.076, 7.283], [1.695, 7.496, 6.092], [3.479, 1.26, 1.901], [5.501, 7.376, 0.73], [6.16, 4.624, 2.53], [6.193, 6.081, 2.809], [5.504, 3.736, 9.732], [9.52, 5.362, 4.098], [3.566, 6.104, 9.286], [0.814, 1.948, 8.217], [7.228, 5.825, 9.703], [7.31, 5.479, 8.241], [9.395, 2.189, 3.984], [6.507, 2.705, 0.076], [7.503, 8.226, 3.925], [3.071, 0.312, 7.449], [4.974, 4.048, 3.12], [9.759, 7.982, 3.742], [2.6, 4.379, 6.046], [2.899, 1.248, 5.17], [6.028, 7.266, 2.169], [8.476, 5.582, 0.798], [6.76, 7.27, 9.733], [6.761, 9.672, 9.115], [3.536, 8.668, 1.639], [4.58, 4.544, 4.369], [2.898, 3.664, 0.072], [3.624, 8.925, 6.693], [1.657, 3.595, 6.765], [4.365, 0.77, 5.101], [0.672, 4.258, 7.667], [2.829, 2.658, 4.308], [7.734, 4.226, 7.71], [4.236, 3.142, 9.802], [5.556, 0.066, 0.248], [8.407, 3.164, 8.428], [6.397, 0.597, 1.343], [3.084, 9.696, 2.447], [1.294, 8.11, 3.22], [3.821, 6.572, 7.862], [9.115, 4.489, 5.054], [1.926, 0.043, 4.833], [0.664, 6.1, 1.874], [2.66, 1.344, 6.676], [2.362, 8.651, 5.856], [2.601, 4.905, 9.291], [2.701, 7.348, 9.742]], "Si": [[6.049, 7.854, 7.468], [4.287, 2.368, 3.174], [8.582, 0.563, 7.012], [1.11, 3.095, 3.201], [1.134, 0.594, 9.427], [0.03, 0.576, 5.029], [9.131, 5.149, 6.744], [9.678, 7.267, 6.154], [1.923, 2.302, 1.168], [4.151, 1.282, 0.144], [0.893, 6.966, 9.133], [2.495, 6.018, 6.86], [9.107, 8.414, 8.13]]}}, "structure_relaxed_by_dft": {"cubic_cell_side_angstrom": 9.813, "positions_angstrom": {"C": [[4.635, 8.647, 0.51], [6.637, 1.926, 1.334], [7.645, 0.862, 8.723], [9.67, 3.045, 8.24], [2.966, 0.128, 8.875], [6.142, 5.143, 6.303], [2.71, 7.531, 1.388], [4.86, 6.081, 0.251], [7.036, 0.585, 6.086], [8.79, 9.093, 3.807], [5.36, 1.619, 4.558], [4.174, 8.0, 7.813], [8.638, 3.147, 4.896], [8.54, 4.741, 1.94], [1.641, 2.218, 7.071], [7.403, 2.936, 5.472], [1.692, 7.097, 2.235], [7.38, 3.975, 2.36], [6.69, 8.394, 2.831], [0.078, 4.92, 2.698], [5.569, 5.466, 5.009], [6.491, 6.142, 4.245], [7.492, 2.522, 2.294], [1.456, 5.273, 8.417], [5.835, 5.137, 0.126], [3.343, 3.935, 5.002], [7.685, 6.994, 4.502], [6.615, 1.669, 5.275], [4.778, 9.535, 5.905], [8.42, 1.684, 2.941], [6.112, 9.338, 6.288], [6.915, 3.986, 6.474], [3.598, 8.512, 9.157], [8.277, 0.297, 2.807], [7.441, 2.215, 8.981], [2.084, 9.273, 3.391], [7.363, 8.319, 9.02], [9.744, 6.278, 0.767], [7.101, 9.606, 2.234], [9.155, 6.766, 4.264], [6.424, 6.12, 7.299], [1.628, 7.555, 6.162], [3.472, 1.279, 1.886], [5.503, 7.382, 0.73], [6.164, 4.632, 2.554], [6.204, 6.083, 2.813], [5.519, 3.754, 9.767], [9.537, 5.349, 4.095], [3.583, 6.08, 9.247], [0.575, 1.78, 8.007], [7.245, 5.83, 9.726], [7.299, 5.532, 8.236], [9.383, 2.179, 3.981], [6.481, 2.659, 0.071], [7.514, 8.257, 3.953], [3.078, 0.317, 7.419], [4.952, 4.088, 3.123], [9.765, 7.948, 3.685], [2.56, 4.382, 6.046], [2.922, 1.233, 5.131], [6.028, 7.271, 2.18], [8.482, 5.556, 0.826], [6.8, 7.292, 9.785], [6.792, 9.666, 9.165], [3.537, 8.662, 1.613], [4.527, 4.604, 4.366], [2.894, 3.69, 0.123], [3.657, 8.937, 6.673], [1.613, 3.556, 6.743], [4.401, 0.758, 5.072], [0.634, 4.218, 7.663], [2.822, 2.67, 4.293], [7.688, 4.267, 7.697], [4.258, 3.183, 0.018], [5.564, 0.052, 0.242], [8.332, 3.185, 8.393], [6.391, 0.577, 1.355], [3.08, 9.697, 2.409], [1.314, 8.067, 3.206], [3.843, 6.563, 7.823], [9.132, 4.493, 5.064], [1.949, 0.018, 4.792], [0.713, 6.023, 1.869], [2.637, 1.328, 6.625], [2.37, 8.652, 5.844], [2.606, 4.894, 9.29], [2.711, 7.318, 9.721]], "Si": [[6.047, 7.909, 7.47], [4.297, 2.386, 3.174], [8.781, 0.622, 7.135], [1.098, 3.077, 3.194], [1.122, 0.614, 9.402], [0.031, 0.536, 4.993], [9.132, 5.16, 6.747], [9.591, 7.318, 6.211], [1.905, 2.296, 1.143], [4.153, 1.288, 0.123], [0.893, 6.91, 9.156], [2.447, 6.018, 6.877], [9.216, 8.505, 8.319]]}}, "run_times": ["melt and quenches on learned NEPs in LAMMPS, and an anneal on PET-MAD-S 1.6, 6 runs (100 atoms): 3,496 to 5,379 s each on 4 vCPUs (AMD EPYC, Intel Xeon).", "r²SCAN+rVV10 relaxation in VASP, 4 runs (100 atoms): 288 to 594 s each on 16 vCPUs (AMD EPYC, Intel Xeon).", "r²SCAN response to a field in VASP (100 atoms): 2,285 s on 16 vCPUs (AMD EPYC).", "r²SCAN+rVV10 force constants in VASP (100 atoms): 650 s on 16 vCPUs (AMD EPYC).", "r²SCAN+rVV10 elastic constants in VASP, 4 runs (100 atoms): 870 to 1,468 s each on 16 vCPUs (AMD EPYC).", "HSE06 levels in VASP, 3 runs (100 atoms): 72 to 347 s each on 16 vCPUs (AMD EPYC).", "r²SCAN optical spectrum in VASP, 3 runs (100 atoms): 341 to 498 s each on 16 vCPUs (AMD EPYC).", "r²SCAN response to a field in VASP, with no result, 2 runs: 39 to 3,979 s each on 16 vCPUs (AMD EPYC)."]}